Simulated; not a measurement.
{"formula": "AlAsS3", "space_group": "C2/m", "property": "spin–orbit splittings at the band edges", "method": {"name": "r²SCAN with spin–orbit coupling", "program": "dft", "known_error": "In our tests on 11 semiconductors with no atom heavier than tellurium, r²SCAN's split-off energies were typically 5% under the measured ones (in Carrier and Wei, arXiv:cond-mat/0403409), while its gaps are usually too narrow, and its spin splittings have had only one test against measurement (Sakano et al., arXiv:1205.3005)."}, "notes": ["The bands, and so the gap, were made self-consistent with spin–orbit coupling, with no atom moved.", "The crystal has an inversion, which with time reversal keeps every level twofold, so no band's spins are split.", "Coordinates of k are in the reciprocal axes of the conventional cell.", "The remaining notes are on the crystal's structure and ground state.", "The gap in r²SCAN+rVV10 is typically 20 to 30% too narrow, by our tests."], "caution": "The crystal's structure or ground state is in some doubt; see the notes after the results.", "values": {"r²SCAN_gap_without_the_coupling_eV": 1.43, "r²SCAN_gap_with_the_coupling_eV": 1.42, "valence_top_at": "near k = (0.09, 0.03, 0.31)", "conduction_bottom_at": "near k = (0.25, 0, 0)", "valence_spin_splitting_meV": 0, "valence_spin_splitting_coefficient_α_eV_Å": 0, "conduction_spin_splitting_meV": 0, "conduction_spin_splitting_coefficient_α_eV_Å": 0}, "structure": {"cell": {"a": 13.34, "b": 3.404, "c": 11.91, "beta": 126.68}, "sites": [["Al", "4i", 0.2398, 0, 0.3827], ["As", "4i", 0.2907, 0, 0.8881], ["S", "4i", 0.1245, 0, 0.4722], ["S", "4i", 0.3471, 0, 0.2534], ["S", "4i", 0.397, 0, 0.7976]], "relaxed_in": "r²SCAN+rVV10", "starting_structure": "a calculated one from the Alexandria database"}, "ground_state": {"method": "r²SCAN+rVV10", "program": "dft", "energy_above_hull_meV_per_atom": 50, "magnetic_order": "none"}, "notes_on_the_results": {"notes": ["Without the coupling, neither edge is a threefold level that lies clear of the other bands, so no split-off energy is given.", "The remaining notes are on the crystal's structure and ground state.", "The crystal's relaxation moved far from the starting structure."]}, "run_times": {"this_property": ["r²SCAN single point, 2 runs (10 atoms): 9 s (48 k-points) and 18 s (225 k-points) on 4 vCPUs (AMD EPYC).", "r²SCAN single point with band energies, 4 runs (10 atoms, 48 k-points): from 9 s (bands at 15 k-points) to 18 s (bands at 90 k-points) on 4 vCPUs (AMD EPYC), summing to 48 s.", "r²SCAN+SOC single point with band energies (10 atoms, 48 k-points, with a search for the band edges over many further k-points): 23 s on 16 vCPUs (AMD EPYC).", "Together these used 11 vCPU-minutes."]}}